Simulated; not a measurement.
{"formula": "ZrMoCr4", "space_group": "F-43m", "property": "magnetic ground state among collinear orders", "method": {"name": "r²SCAN", "program": "dft", "known_error": "On metals of V to Ni other than oxides and halides in our tests, it told rightly whether a magnet has a net moment or is an antiferromagnet in 82 of 96, made strong magnets' net moments 14% too large on average, and gave moments to 13 of 22 that have no magnetic order. Its competing phases and elements may have used any of our builds. Put on one zero, their energies agreed within 0.13 meV per atom in nine of ten, but about one magnetic run in fifty ended in another state."}, "notes": ["The moments are spins alone, and a site's is that within a sphere whose radius is about 0.4 of its atom's shortest bond.", "r²SCAN puts the magnetic metals Cr, Fe and Co too low in energy beside many of their compounds, so one that has been made can seem unstable, most of all where that element is among its competing phases.", "Plain r²SCAN's moments in the antiferromagnetic metals that we tested were about right where the measured ones are large, but 1 to 2 μB too high where those are about 2 μB or less. Plain r²SCAN also gives moments, small or large, to many metals that have no magnetic order."], "caution": "Some of these results are doubtful; see the notes after them.", "values": {"magnetic_order": "antiferromagnetic", "kind_of_order_is_decided_in_this_method": false, "net_moment_μB_per_formula_unit": 0.0, "site_moments_μB": {"Cr": [1.0, -1.0]}, "list_of_orders": [{"order": "the ground state's order (spins opposed in 2/3 of the Cr–Cr pairs at 2.44 Å)", "energy_meV_per_magnetic_atom": -0.3}, {"order": "no moments", "energy_meV_per_magnetic_atom": 0}]}, "structure": {"cell": {"a": 6.97}, "sites": [["Zr", "4a", 0, 0, 0], ["Mo", "4c", 0.25, 0.25, 0.25], ["Cr", "16e", 0.6246, 0.6246, 0.6246]], "relaxed_in": "r²SCAN", "starting_structure": "a calculated one from the Alexandria database"}, "ground_state": {"method": "r²SCAN", "program": "dft", "energy_above_hull_meV_per_atom": 277}, "notes_on_the_results": {"notes": ["By their coarse meshes of k-points, the list's energies can be several meV off.", "The magnetic order is undecided, since the lowest states are too close to rank with confidence. The values are for one of them. Spins are opposed in 2/3 of the Cr–Cr pairs at 2.46 Å.", "This is the lowest state found from 15 collinear starts. The list's distances and energies, per Cr, are from rougher runs with fewer k-points, on the structure relaxed from parallel spins. With the two compared states relaxed and with the full k-points, this state lies 2.7 meV per Cr below the state without moments.", "In its magnetic order, a distortion strains the crystal by up to 1.1%, which is averaged out in the structure that is given."]}}